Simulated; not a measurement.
{"formula": "CaMgTi2O6", "space_group": "C2/c", "property": "refractive index and optical absorption", "method": {"name": "r²SCAN by independent particles, moved to HSE06's gap, without excitons, local fields, phonons or spin–orbit coupling", "program": "dft", "known_error": "In our tests on 54 crystals with direct gaps over 1.2 eV, it missed the refractive index measured below the gap by 3% on average, while Abbe numbers were about a quarter too high, and absorption near the edge was often only half the measured."}, "notes": ["The onsets share the error of HSE06's gap. In our tests on 35 oxides of early transition metals to which it gave over 4 eV, HSE06's gap was always wider than the measured one, mostly an edge of absorption, by 1.0 eV on average.", "The remaining notes are on the crystal's structure and ground state.", "In a wide-gap oxide of Ti, V, Nb, Ta, Mo or W, the gap in r²SCAN is typically 0 to 15% below the measured edge of absorption, by our tests."], "caution": "The crystal's structure or ground state is in some doubt; see the notes after the results.", "values": {"refractive_index_at_long_wavelengths": 1.91, "electronic_permittivity": 3.65, "refractive_index_at_589_nm": 1.95, "refractive_index_at_589_nm_by_polarisation": {"at 15° from c": 1.87, "along b": 1.97, "at 31° from a": 2.0}, "birefringence_at_long_wavelengths": 0.115, "birefringence_at_589_nm": 0.122, "abbe_number": 37, "onset_of_direct_absorption_at_1_per_μm_eV": 5.79, "onset_above_band_gap_eV": 0.0, "onset_of_direct_absorption_at_10_per_μm_eV": 5.92, "direct_absorption_at_589_nm_per_μm": 0, "efficiency_of_an_ideal_solar_cell_0.5_μm_thick_by_direct_absorption_percent": 0.0}, "structure": {"cell": {"a": 10.336, "b": 8.922, "c": 5.662, "beta": 106.51}, "sites": [["Ca", "4e", 0, 0.1945, 0.25], ["Mg", "4e", 0, 0.5807, 0.25], ["Ti", "8f", 0.2135, 0.0995, 0.7732], ["O", "8f", 0.1047, 0.4009, 0.1301], ["O", "8f", 0.1356, 0.0235, 0.0054], ["O", "8f", 0.1399, 0.2727, 0.668]], "relaxed_in": "r²SCAN", "starting_structure": "a calculated one from the Open Quantum Materials Database"}, "ground_state": {"method": "r²SCAN", "program": "dft", "energy_above_hull_meV_per_atom": 71, "magnetic_order": "none"}, "notes_on_the_results": {"notes": ["Every transition is moved up by 1.24 eV, which makes the least direct gap 5.79 eV, as in HSE06. That is also its band gap.", "The transition across r²SCAN's least direct gap, at Γ, is weak: its Kane energy 2|p|²/m is 0.36 eV, as a mean over polarisations. That is summed over the 2 transitions within about 0.03 eV of the lowest. The first transition at that point whose mean Kane energy is 1 eV or more lies 0.77 eV higher.", "The polarisations' onsets lie close together: their spread, from where one reaches 1 per μm to where all do, is 0.05 eV.", "Up to 13 eV, the mean ε₂, smoothed by 0.1 eV, has peaks of 5.8 at 7.8 eV, 5.5 at 8.7 eV and 5.8 at 9.6 eV.", "The remaining notes are on the crystal's structure and ground state.", "Started from a learned potential's guess instead, DFT relaxes the crystal into another form, with space group C2/c and 12.27 Å³ per atom, which is 8 meV per atom lower, and which the energy above the hull doesn't count."]}, "run_times": {"this_property": ["HSE06 single point with band energies (20 atoms, 30 k-points, bands at 6 k-points): 52 s on 16 vCPUs (Intel Xeon).", "r²SCAN single point with independent-particle optics (20 atoms, 75 k-points, 166 bands, k·p interpolation between the k-points): 1.8 min on 4 vCPUs (Intel Xeon).", "r²SCAN single point with independent-particle optics (20 atoms, 75 k-points, 1 k-point for the optics, 67 empty bands): 32 s on 4 vCPUs (Intel Xeon).", "Together these used 23 vCPU-minutes."]}}